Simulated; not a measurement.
{"formula": "La2Cu2AsO2Te", "space_group": "P4mm", "property": "relaxed structure and formation energy", "method": {"name": "r²SCAN", "program": "dft", "known_error": "On compounds other than oxides and halides in our tests, it missed measured formation enthalpies by 0.06 eV per atom and volumes by 1.6% on average. Its competing phases and elements may have used any of our builds. Put on one zero, their energies agreed within 0.13 meV per atom in nine of ten, but about one magnetic run in fifty ended in another state."}, "notes": ["A learned potential took the relaxation's first steps, and DFT finished it. No distortion of lower symmetry was looked for, except any that an order of spins or orbitals brings, so the crystal may be unstable against one.", "The values with spin–orbit coupling rest on a further run, with no atom moved. All the others leave it out.", "The hull is built from a list of measured and predicted phases of these elements, in the same method. Most of those were relaxed by a learned potential and then loosely by DFT, which in a few left the potential's cell as it was.", "In our tests the cohesive energies of 22 transition metals missed by 0.4 eV per atom on average, and a compound carries its elements' errors in proportion.", "The states at the Fermi level are averaged over about 0.1 eV.", "A label such as La1 counts that element's sites, in the structure's order.", "Our list of phases has no other structure of this formula, so none was compared."], "values": {"formation_energy_eV_per_atom": -2.007, "energy_above_hull_meV_per_atom": 59, "cohesive_energy_eV_per_atom": 5.32, "band_gap_eV": 0.0, "states_at_fermi_level_per_eV_per_atom": 0.22, "unenhanced_sommerfeld_coefficient_mJ_per_K2_per_mol_of_atoms": 0.52, "density_g_per_cm3": 6.83, "volume_Å3_per_atom": 19.44, "magnetic_order": "none", "formation_energy_with_spin_orbit_eV_per_atom": -2.006, "band_gap_with_spin_orbit_eV": 0.0, "states_at_fermi_level_with_spin_orbit_per_eV_per_atom": 0.22, "dimensions_of_bonding": 3, "is_polar": true, "nearest_neighbours_Å": {"La–O": 2.35, "Cu–As": 2.43, "Cu–Te": 2.69}, "neighbours": {"La1": "4 O at 2.35 Å and 4 Te at 3.54 Å [LaO₄Te₄ square antiprism]", "La2": "4 O at 2.40 Å and 4 As at 3.38 Å [LaO₄As₄ square antiprism]", "Cu": "2 As at 2.43 Å (114° apart), 2 Te at 2.69 Å and 4 Cu at 2.88 Å [CuAs₂Te₂ tetrahedron, angles 98 to 114°]", "As": "4 Cu at 2.43 Å and 4 La at 3.38 Å", "O": "4 La (2 at 2.35 and 2 at 2.40 Å)", "Te": "4 Cu at 2.69 Å and 4 La at 3.54 Å"}, "shortest_distances_of_other_pairs_Å": {"La–Cu": 3.7, "La–La": 3.78}, "lowest_mixture_of_other_formulas": [{"formula": "La2O2Te", "space_group": "I4/mmm", "share_of_atoms": 0.625, "formation_energy_eV_per_atom": -3.302, "structure_is_from": "the Materials Project"}, {"formula": "Cu", "share_of_atoms": 0.237}, {"formula": "CuAs10", "space_group": "P-1", "share_of_atoms": 0.138, "formation_energy_eV_per_atom": -0.011, "structure_is_by_analogy": true}], "energy_above_that_mixture_meV_per_atom": 59}, "structure": {"cell": {"a": 4.074, "c": 9.37}, "sites": [["La", "1a", 0, 0, 0], ["La", "1b", 0.5, 0.5, 0.2615], ["Cu", "2c", 0.5, 0, 0.5915], ["As", "1a", 0, 0, 0.4496], ["O", "2c", 0.5, 0, 0.1261], ["Te", "1b", 0.5, 0.5, 0.7796]], "relaxed_in": "r²SCAN", "before_relaxation": {"source": "a calculated one from the Open Quantum Materials Database", "space_group": "P4mm", "cell": {"a": 4.08, "c": 9.256}, "sites": [["La", "1a", 0, 0, 0], ["La", "1b", 0.5, 0.5, 0.2643], ["Cu", "2c", 0.5, 0, 0.5988], ["As", "1a", 0, 0, 0.4513], ["O", "2c", 0.5, 0, 0.128], ["Te", "1b", 0.5, 0.5, 0.7874]]}}, "notes_on_the_results": {"notes": ["Through its 4 O and 4 Te, La1 shares faces with 4 La, edges with 4 La and 4 Cu, and corners with 4 La and 8 Cu. Through its 4 As and 4 O, La2 shares faces with 4 La, edges with 4 La and 4 Cu, and corners with 4 La and 8 Cu. Through its 2 As and 2 Te, Cu shares edges with 4 La and 4 Cu, and corners with 8 La and 4 Cu (Cu–As/Te–Cu 98 to 114°).", "The formation energy is relative to double hcp La, fcc Cu, black As (not its usual form), O₂ molecules and trigonal Te.", "No lower state came from starting with parallel or opposed spins."]}, "run_times": {"relaxation_and_ground_state": ["The learned potential PET-MAD, first guess at the structure, which DFT may not use (8 atoms): 11 s on 4 vCPUs (AMD EPYC).", "r²SCAN single point, 10 runs: from 9 s (8 atoms, 196 k-points, light settings) to 37 s (16 atoms, 98 k-points, spin-polarised, light settings) on 4 vCPUs (AMD EPYC), summing to 3.0 min.", "r²SCAN single point (16 atoms, 128 k-points, spin-polarised, light settings): 19 s on 16 vCPUs (AMD EPYC).", "r²SCAN relaxation (8 atoms, 256 k-points, 6 steps): 33 s on 4 vCPUs (AMD EPYC).", "r²SCAN single point with band energies (8 atoms, 294 k-points, bands at 148 k-points): 26 s on 4 vCPUs (AMD EPYC).", "r²SCAN single point with density of states (8 atoms, 147 k-points, 1,176-point k-mesh for the density of states): 15 s on 4 vCPUs (AMD EPYC).", "r²SCAN+SOC single point with density of states (8 atoms, 147 k-points, 1,176-point k-mesh for the density of states): 20 s on 16 vCPUs (AMD EPYC).", "Together these used 28 vCPU-minutes."]}}